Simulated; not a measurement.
{"formula": "FePt5Sb", "space_group": "P4/mmm", "property": "electric field gradients and quadrupole couplings", "method": {"name": "r²SCAN", "program": "dft", "known_error": "These runs use the DFT code's usual PAW data, as the ground state did."}, "notes": ["The gradients are for atoms at rest. Vzz is the tensor's principal value of largest size. A coupling is the size of eQVzz/h, for the isotope's tabulated quadrupole moment Q (Stone, IAEA, INDC(NDS)-0833, 2021). A site's number counts its element's sites in the structure's order.", "Spin–orbit coupling is left out, which can move the gradients at and beside Pt and Sb. In our tests it moved some heavy elements' by next to nothing, and Bi's in Bi₂Se₃ by over half.", "The gradients are those of the magnetic state, whose order, uneven filling of the orbitals or slight distortion can give a site a gradient or an asymmetry that the structure's symmetry forbids. Where it makes a site's atoms differ, the largest is given. An NQR line leaves out the hyperfine field of that order, which would split it.", "The remaining notes are on the crystal's structure and ground state.", "r²SCAN can give a metal moments that are too large, or that the real one lacks, and can choose the wrong order."], "caution": "Some of these results are doubtful; see the notes after them.", "structure": {"cell": {"a": 3.941, "c": 7.527}, "sites": [["Fe", "1a", 0, 0, 0], ["Pt", "1c", 0.5, 0.5, 0], ["Pt", "4i", 0, 0.5, 0.2538], ["Sb", "1d", 0.5, 0.5, 0.5]], "relaxed_in": "r²SCAN", "starting_structure": "a calculated one from the Alexandria database"}, "values": {"sites": {"Fe": {"Vzz_1e21_V_per_m2": 1.37, "asymmetry": 0.0}, "Pt1": {"Vzz_1e21_V_per_m2": -7.78, "asymmetry": 0.0, "Vzz_axis": "along c"}, "Pt2": {"Vzz_1e21_V_per_m2": 11.8, "asymmetry": 0.06, "Vzz_axis": "along c"}, "Sb": {"Vzz_1e21_V_per_m2": -4.91, "asymmetry": 0.0, "isotope": "121Sb", "quadrupole_coupling_size_MHz": 64.5, "highest_NQR_line_MHz": 19.3}}}, "ground_state": {"method": "r²SCAN", "program": "dft", "energy_above_hull_meV_per_atom": 0, "magnetic_order": "antiferromagnetic"}, "notes_on_the_results": {"notes": ["By Löwdin's projections in the DFT code, Pt1's d orbitals hold 9.05 electrons, and dxy + dx²−y² − (dxz + dyz)/2 − dz² is 0.00, with z along the axis of Vzz; Pt2's d orbitals hold 9.07 electrons, and dxy + dx²−y² − (dxz + dyz)/2 − dz² is −0.01, with z along the axis of Vzz. These counts move charge from anions to cations, so they compare only between sites with like neighbours, and to about 0.03 electron. A positive imbalance makes Vzz more positive, but uneven p orbitals, which aren't counted, often outweigh it.", "The gradient at Pt1 and Pt2 is what is left of large parts that cancel.", "At Fe and Sb, a coarser mesh of k-points may change the gradient by up to a quarter, or by 0.04 × 10²¹ V/m² where it is small.", "We haven't compared a gradient at Pt1 and Pt2 with measurement, so the known error doesn't cover it."]}, "run_times": {"this_property": ["r²SCAN single point with electric field gradients (14 atoms, 768 k-points, spin-polarised): 2.5 min on 16 vCPUs (Intel Xeon).", "r²SCAN single point with electric field gradients on a coarser k-mesh as a check (14 atoms, 392 k-points, spin-polarised): 75 s on 4 vCPUs (Intel Xeon).", "r²SCAN single point (14 atoms, 392 k-points, spin-polarised): 34 s on 16 vCPUs (AMD EPYC).", "Together these used 54 vCPU-minutes."]}}